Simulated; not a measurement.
{"formula": "Al4SbAs3", "space_group": "P-43m", "property": "point defect", "of": {"defect": "C on As's site"}, "method": {"name": "r²SCAN+rVV10 supercell at one k-point, searched from several starting structures in PBEsol, corrected for its size, and set against HSE06's band edges", "program": "VASP 6.6.1, with our DFT code for the band edges and the permittivity, and pydefect 0.10.1 for the correction", "known_error": "Twenty-four acceptors' levels were 0.26 eV from measured ones on average, and mostly too deep; formation energies were 0.5 eV off for Schottky and Frenkel pairs, nearly all in halides, and a like calculation of neutral oxygen vacancies was 0.8 eV off."}, "notes": ["Charges from +1 to −1 were calculated, in a supercell of 48 atoms whose images lie 10.0 Å apart. There, at one mean-value k-point, away from Γ, VASP relaxed eight defect structures with PBEsol, and then, with r²SCAN+rVV10, the best at each charge that the defect held. A relaxation stops, often at its first step in the second functional, once it is predicted to gain under 4 meV more in the first or 8 meV in the second, and that gain is counted. One that runs out of steps may have up to 50 meV left. The size correction (after Kumagai and Oba) uses a static permittivity of 10.7.", "Only the nearest neighbours are listed, so longer bonds may be left out.", "The remaining notes are on the crystal's structure and ground state.", "Without spin–orbit coupling, a narrow gap in r²SCAN+rVV10 of a compound of Sb, Te, Hg or Tl can be too wide as well as too narrow.", "With spin–orbit coupling a gap in r²SCAN+rVV10 is usually too narrow, so it needn't be nearer the real one than the gap without."], "caution": "Some of these results are doubtful; see the notes after them.", "values": {"host_band_gap_eV": 1.36, "stable_charges": [0, -1], "transition_levels": [{"charges": "0/-1", "above_valence_band_eV": 0.08, "below_conduction_band_eV": 1.28, "kind": "shallow acceptor"}], "formation_energy_with_fermi_level_at_valence_band_top_eV": {"0": 2.01, "-1": 2.09}, "formation_energy_with_fermi_level_in_mid_gap_eV": 1.41, "growth_for_these_energies": {"favours_the_defect": "most", "chemical_potentials_from_elements_at_0_K_eV": {"C": 0.0, "As": -0.82}, "in_equilibrium_with": ["the phases into which the crystal would decompose, in its place", "elemental C", "solid AlSb from the Materials Project", "solid Al₄C₃ from the Materials Project"]}}, "structure": {"cell": {"a": 5.79}, "sites": [["Al", "4e", 0.2591, 0.2591, 0.2591], ["Sb", "1a", 0, 0, 0], ["As", "3c", 0, 0.5, 0.5]], "relaxed_in": "r²SCAN+rVV10", "starting_structure": "an ordered model of a disordered alloy, made by putting other elements into a structure from the Materials Project or the Crystallography Open Database and relaxing it with the learned potential PET-OMat"}, "ground_state": {"method": "r²SCAN+rVV10", "program": "our DFT code", "energy_above_hull_meV_per_atom": 30, "magnetic_order": "none"}, "repeats": [{"of": "the study of a defect", "report": ["With r²SCAN+rVV10, our DFT code recomputed the charge states that are stable or nearly so, on VASP's structures, with its own PAW files and elemental energies. The conditions of growth, the permittivity and HSE06's shift of the band edges weren't recomputed. Our DFT code's orbitals weren't examined, so VASP's runs decide which states count, and which of them move with a band edge. VASP's values are in brackets. Counting from the valence-band top, it has (0/−1) shallow, about 0.077 eV from the valence-band top by a hydrogen-like model (shallow, about 0.077 eV from the valence-band top by a hydrogen-like model). The defect's formation energy in mid-gap is 1.47 eV (1.41 eV). A shallow level comes from our DFT code's own mass, but the search for a deeper state wasn't repeated.", "VASP finds no donor level, and the states that our DFT code repeated give none. A shallow level is a hydrogen-like estimate from our DFT code's own mass, and the search for a deeper state wasn't repeated."], "run_times": {"this_calculation": ["Our DFT code, r²SCAN+rVV10 single point, 3 runs (48 atoms, 1 k-point): from 17 s (charged cell) to 33 s (spin-polarised) on 4 vCPUs (AMD EPYC), summing to 67 s.", "pydefect, finite-size charge corrections: 2 s on 4 vCPUs (Intel Xeon).", "Our DFT code, r²SCAN+rVV10 single point with band energies, 2 runs (8 atoms, 5×5×5 k-mesh): 7 s (bands at 4 k-points) and 10 s (bands at 26 k-points) on 4 vCPUs (AMD EPYC).", "Together these used 5.7 vCPU-minutes."]}}], "notes_on_the_results": {"notes": ["Aligned by the mean electrostatic potential, HSE06's valence-band top lies 0.23 eV below r²SCAN+rVV10's, and its conduction-band bottom 0.08 eV above r²SCAN+rVV10's, whose gap is 1.05 eV with the supercell's settings. These values leave out spin–orbit coupling, which narrows the ground state's gap by 0.14 eV. Unless it is said below, a deep level stays put while those edges move, so its depth changes by that edge's shift.", "The level (0/−1) is shallow: no deeper state of its hole was found by a search that began in PBEsol, and a hydrogen-like model with a calculated band mass of 0.64 free-electron masses binds it by roughly 0.077 eV.", "At a charge of −1, it has 4 Al at 2.02 Å, where As had 4 Al at 2.48 Å.", "These energies put the crystal 30 meV per atom above its competing phases of other formulas, so it is taken as level with them, which narrows the chemical potentials' range or fixes them.", "With the Fermi level at the valence-band top, the formation energy is 4.30 eV at a charge of +1. By these runs that charge is never stable, and in a larger cell the defect may not keep it."]}, "run_times": {"this_property": ["Our DFT code, r²SCAN single point, 2 runs (8 atoms): 7 s (54 k-points) and 8 s (256 k-points) on 4 vCPUs (AMD EPYC).", "Our DFT code, r²SCAN single point with band energies, 3 runs (8 atoms): from 5 s (54 k-points, bands at 2 k-points) to 8 s (54 k-points, bands at 19 k-points) on 4 vCPUs (AMD EPYC), summing to 19 s.", "Our DFT code, HSE06 single point with band energies (8 atoms, 5×5×5 k-mesh, bands at 1 k-point): 29 s on 16 vCPUs (AMD EPYC).", "Our DFT code, r²SCAN DFPT Γ-point phonons, permittivity and Born charges with their ground state (8 atoms, 108 k-points, 500-point k-mesh for the density and further k-points of its own for the field's response): 20 s on 16 vCPUs (AMD EPYC).", "pydefect, finite-size charge corrections, 7 runs: 2 s each on 4 vCPUs (Intel Xeon), summing to 14 s.", "Its runs, timed or not, include those on the perfect crystal, and any on an element, but not those behind its hull of competing phases."]}}